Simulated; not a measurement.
{"formula": "Sr2GaAsN", "space_group": "P2_1/m", "property": "plasma frequency and Fermi velocity", "method": {"name": "r²SCAN", "program": "The DFT code and BoltzTraP2 26.3.1", "known_error": "In our tests on 28 metals, its plasma frequencies missed the measured ones by 13% in the median and were mostly too high, most of all in the magnets Fe and FeSn, at 1.7 and 2.6 times the measured."}, "notes": ["BoltzTraP2 interpolated the bands from 639 irreducible k-points. The sums over the Fermi surface are at 300 K, without spin–orbit coupling. The plasma frequency is Drude's, unscreened. All electrons are taken to have one mean free path λ, which isn't calculated. Correlations that make electrons heavier are left out.", "These are the figures of the magnetic order that is given, and can change much with that order."], "caution": "The crystal's structure or ground state is in some doubt; see the notes after the results.", "values": {"plasma_frequency_eV": 1.9, "rms_fermi_velocity_1e5_m_per_s": 3.61, "resistivity_times_mean_free_path_1e-16_ohm_m2": 50.9, "lowest_plasma_frequency_eV": 1.1, "highest_plasma_frequency_eV": 2.6, "resistivity_times_mean_free_path_along_best_axis_1e-16_ohm_m2": 27.8, "resistivity_times_mean_free_path_along_worst_axis_1e-16_ohm_m2": 149, "spin_polarisation_of_current_percent": -11}, "structure": {"cell": {"a": 6.764, "b": 3.964, "c": 9.1, "beta": 108.02}, "sites": [["Sr", "2e", 0.2011, 0.25, 0.4649], ["Sr", "2e", 0.2013, 0.25, 0.8715], ["Ga", "2e", 0.5272, 0.25, 0.2849], ["As", "2e", 0.6915, 0.25, 0.8263], ["N", "2e", 0.8194, 0.25, 0.3269]], "relaxed_in": "r²SCAN", "starting_structure": "a calculated one from the Alexandria database"}, "ground_state": {"method": "r²SCAN", "program": "dft", "energy_above_hull_meV_per_atom": 115, "magnetic_order": "ferromagnetic", "kind_of_order_is_decided_in_this_method": false}, "notes_on_the_results": {"notes": ["The plasma frequency is 2.60 eV along b, 1.69 at 7° from a and 1.10 at 7° from the normal to the ab plane, with a root mean square of 1.90.", "The resistivity times λ is 27.8 × 10⁻¹⁶ Ω m² along b, 61.5 at 6° from a and 149 at 6° from the normal to the ab plane, with a harmonic mean of 50.9.", "The mean plasma frequency is 1.27 eV for the majority spin and 1.42 eV for the minority spin, which add in squares. In these sums the two spins have 0.08 and 0.17 states per eV and atom, with root-mean-square velocities of 4.22 and 3.27 × 10⁵ m/s. With one relaxation time, the current's spin polarisation is 11%, in favour of the minority spin.", "The remaining notes are on the crystal's structure and ground state.", "The magnetic order is undecided, since no order with opposed spins was tried. DFT often gives a metal weak moments that the real one lacks, so this one's may not be real."]}, "run_times": {"this_property": ["r²SCAN single point with band energies, 5 runs (10 atoms, 384 k-points, spin-polarised): from 26 s (bands at 95 k-points) to 73 s (bands at 320 k-points) on 16 vCPUs, summing to 4.1 min.", "BoltzTraP2, band interpolation and Boltzmann transport, 3 runs (10 atoms, 4 bands): from 3 s (95 irreducible k-points) to 4 s (639 irreducible k-points) on 4 vCPUs (AMD EPYC), summing to 10 s.", "Together these used 67 vCPU-minutes."]}}